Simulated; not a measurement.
{"formula": "ZrFe6Al6", "space_group": "Immm", "property": "Bader charges", "method": {"name": "r²SCAN, with Bader's analysis of the density", "program": "our DFT code", "known_error": "In our tests on over 100 crystals, our DFT code's and VASP's mean charges of an element differed by 0.01 e in the median, and by about 0.3 e at most, in perchlorates, where our DFT code's match a calculation with all the electrons."}, "notes": ["Sites are numbered by element in the order of the structure's list, and are given only where an element's atoms differ by 0.05 e or more.", "A Bader charge is not an oxidation state: in a salt it's usually smaller, and in an alloy it also counts how the atoms share the space.", "Our own script averages the atoms' charges, and gives any maximum of the density on a bond between two like atoms of a non-metal or metalloid to those atoms.", "Electrons between the atoms, as in an electride, count as an atom's unless the density has a maximum there.", "The remaining notes are on the crystal's structure and ground state.", "r²SCAN can give a metal moments that are too large, or that the real one lacks, and can choose the wrong order."], "values": {"mean_charges_e": {"Zr": 1.43, "Fe": -1.27, "Al": 1.03}, "charges_of_unlike_sites_e": {"Fe1": -1.11, "Fe2": -1.34, "Al1": 0.96, "Al2": 1.07, "Al3": 1.06}, "mean_basin_volumes_Å3": {"Zr": 14.8, "Fe": 17.0, "Al": 10.2}}, "structure": {"cell": {"a": 4.925, "b": 8.499, "c": 8.518}, "sites": [["Zr", "2a", 0, 0, 0], ["Fe", "4h", 0, 0.2604, 0.5], ["Fe", "8k", 0.25, 0.25, 0.25], ["Al", "4g", 0, 0.3351, 0], ["Al", "4i", 0, 0, 0.3442], ["Al", "4j", 0.5, 0, 0.1866]], "relaxed_in": "r²SCAN", "starting_structure": "a calculated one from the Materials Project"}, "ground_state": {"method": "r²SCAN", "program": "our DFT code", "energy_above_hull_meV_per_atom": 0, "magnetic_order": "ferromagnetic"}, "run_times": {"this_property": ["Our DFT code, r²SCAN single point with Bader charges (13 atoms, 576 k-points, spin-polarised): 49 s on 16 vCPUs (AMD EPYC)."]}}